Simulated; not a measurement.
{"formula": "Au5Zn8", "space_group": "I-43m", "property": "plasma frequency and Fermi velocity", "method": {"name": "r²SCAN", "program": "The DFT code and BoltzTraP2 26.3.1", "known_error": "In our tests on 28 metals, its plasma frequencies missed the measured ones by 13% in the median and were mostly too high, most of all in the magnets Fe and FeSn, at 1.7 and 2.6 times the measured."}, "notes": ["BoltzTraP2 interpolated the bands from 145 irreducible k-points. The sums over the Fermi surface are at 300 K, without spin–orbit coupling. The plasma frequency is Drude's, unscreened. All electrons are taken to have one mean free path λ, which isn't calculated. Correlations that make electrons heavier are left out."], "structure": {"cell": {"a": 9.304}, "sites": [["Au", "8c", 0.1894, 0.1894, 0.1894], ["Au", "12e", 0.3517, 0, 0], ["Zn", "8c", 0.3936, 0.3936, 0.3936], ["Zn", "24g", 0.1836, 0.1836, 0.4735]], "relaxed_in": "r²SCAN", "starting_structure": "a measured one from the Crystallography Open Database"}, "values": {"plasma_frequency_eV": 5.48, "rms_fermi_velocity_1e5_m_per_s": 11.2, "resistivity_times_mean_free_path_1e-16_ohm_m2": 19.2}, "ground_state": {"method": "r²SCAN", "program": "dft", "energy_above_hull_meV_per_atom": 26, "magnetic_order": "none"}, "notes_on_the_results": {"notes": ["On their own k-mesh, these sums have 0.14 states per eV and atom at the Fermi level."]}, "run_times": {"this_property": ["r²SCAN single point with band energies, 7 runs (26 atoms, 5×5×5 k-mesh): from 22 s (bands at 16 k-points) to 2.6 min (bands at 320 k-points) on 16 vCPUs (AMD EPYC), summing to 11 min.", "BoltzTraP2, band interpolation and Boltzmann transport, 4 runs (26 atoms): from 10 s (6 bands, 16 irreducible k-points) to 12 s (7 bands, 70 irreducible k-points) on 4 vCPUs (AMD EPYC), summing to 44 s.", "Together these used 3.1 vCPU-hours."]}}